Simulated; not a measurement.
{"formula": "WMoB2", "space_group": "I4_1md", "property": "optical response and colour of a metal", "method": {"name": "r²SCAN", "program": "dft", "known_error": "In our tests on 21 metals, its reflectance near 633 nm missed the measured one by 4 percentage points in the median, but by 19 to 28 in copper, TiN and AuAl₂, and in an earlier test by 38 in VN."}, "notes": ["The spectrum is that of independent particles, without local fields or spin–orbit coupling. The free electrons' damping isn't calculated, but taken as 0.1 eV. The transitions between bands are smeared by 0.1 eV, and their lifetimes, which would smooth peaks and dips, are left out.", "A reflectance is a flat surface's at normal incidence, and the colour is that of its mirror reflection in daylight. They and ε are means over polarisations. The film is free-standing and has that mean ε, and the sunlight is AM1.5G. The sphere is far smaller than the wavelength, and a value for a range is a mean over photon energy.", "The lowest plasmon is taken as the first energy at which ε₁ rises through zero with an ε₂ under 2, or under 5 if that zero is sharp."], "values": {"unscreened_plasma_energy_of_free_electrons_eV": 5.65, "least_unscreened_plasma_energy_over_polarisations_eV": 4.8, "polarisation_of_plasmon_and_onset": "across c", "lowest_plasmon_eV": null, "interband_onset_eV": null, "reflectance_percent": {"450 nm": 56, "550 nm": 65, "633 nm": 62, "650 nm": 62}, "permittivity_at_633_nm": {"ε1": -3.5, "ε2": 31}, "interband_ε2": {"0.5 eV": 85, "0.75 eV": 60, "1 eV": 50, "1.25 eV": 42, "1.5 eV": 34, "2 eV": 31, "3 eV": 14, "5 eV": 14}, "plasmonic_quality_−ε1/ε2_at_633_nm": 0.11, "colour_CIELAB": {"L*": 84, "a*": -4, "b*": 7, "C*": 8}, "sunlight_absorbed_by_an_opaque_piece_percent": 34, "daylight_through_a_10_nm_film_percent": 15, "width_of_hyperbolic_range_eV": 0.0, "absorption_of_a_small_sphere_in_water_um2_per_um3": {"400 to 700 nm": 13, "700 to 1350 nm": 3.6}, "mean_interband_ε2_from_800_to_2500_nm": 52}, "structure": {"cell": {"a": 3.122, "c": 16.929}, "sites": [["W", "4a", 0, 0, 0], ["Mo", "4a", 0, 0, 0.3938], ["B", "4a", 0, 0, 0.5407], ["B", "4a", 0, 0, 0.8523]], "relaxed_in": "r²SCAN", "starting_structure": "a calculated one from the Open Quantum Materials Database"}, "ground_state": {"method": "r²SCAN", "program": "dft", "energy_above_hull_meV_per_atom": 0, "magnetic_order": "none"}, "notes_on_the_results": {"notes": ["The free electrons' plasma energy is 5.65 eV (6.0 across c and 4.8 along c). The plasmon is given for light polarised across c, where the crystal conducts best. That polarisation's ε₁ first rises through zero at 3.32 eV, but with an ε₂ of 11 that is too damped to count as a plasmon. That polarisation has no plasmon up to 24 eV.", "Up to 8 eV, the mean ε₂ of the transitions between bands has a local peak of 16 at 5.3 eV. For light polarised across c, the ε₂ of the transitions between bands is already over 1 at 0.3 eV, the lowest energy that is looked at, so no onset is given.", "The absorption of a small sphere of it in water has no strong, clear peak between 0.5 and 5 eV, but rises to 28 μm² per μm³ by 5 eV. The sphere's plasmon needs ε₁ near −3.5 and a small ε₂.", "From 3.55 eV to 4.16 eV, ε₁ is negative for one polarisation and positive for another, and that is the widest of several such stretches. But to count as hyperbolic it has to be larger in size than ε₂ in both, and no such range is 0.05 eV wide. Within that stretch it comes nearest at 3.96 eV, where ε is 3.2 + 11i across c and −2.1 + 12i along c."]}, "run_times": {"this_property": ["r²SCAN single point with independent-particle optics (8 atoms, 800 k-points, 49 empty bands): 16 min on 4 vCPUs (AMD EPYC)."]}}